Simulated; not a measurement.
{"formula": "C5H7N5O6", "space_group": "P-1", "property": "refractive index and optical absorption", "method": {"name": "r²SCAN+rVV10 by independent particles, moved to HSE06's gap, without excitons, local fields, phonons or spin–orbit coupling", "program": "dft", "known_error": "In our tests on three crystals of molecules or rare-gas atoms the refractive index was 6 to 9% too high, partly because their relaxed cells are denser than the measured ones."}, "notes": ["Local fields, which are strong in a molecule or a molecular ion, would lower the index most along its bonds, and can halve the birefringence, though they hardly changed a carbonate's.", "The onsets rest on HSE06's gap, which is too narrow in such crystals, and leave out excitons, which lower a real edge and so take back much of that error, or reverse it. In our two tests, that gap lay 0.3 and 0.4 eV above the measured edge of absorption.", "Coordinates of k are in the reciprocal axes of the conventional cell.", "The remaining notes are on the crystal's structure and ground state.", "In a crystal of molecules, the gap in r²SCAN+rVV10 was typically 35 to 45% narrower than by G₀W₀ in our tests."], "structure": {"cell": {"a": 4.855, "b": 7.303, "c": 11.969, "alpha": 81.89, "beta": 79.07, "gamma": 74.49}, "sites": [["C", "2i", 0.0063, 0.219, 0.1571], ["C", "2i", 0.0819, 0.994, 0.2962], ["C", "2i", 0.0904, 0.0531, 0.7682], ["C", "2i", 0.1181, 0.3312, 0.6457], ["C", "2i", 0.1676, 0.8779, 0.3956], ["H", "2i", 0.0092, 0.3476, 0.1013], ["H", "2i", 0.1047, 0.628, 0.4885], ["H", "2i", 0.2582, 0.8946, 0.9206], ["H", "2i", 0.2603, 0.2364, 0.2828], ["H", "2i", 0.3048, 0.2621, 0.7908], ["H", "2i", 0.4622, 0.5999, 0.6563], ["H", "2i", 0.4845, 0.7838, 0.5755], ["O", "2i", 0.2089, 0.4758, 0.6164], ["O", "2i", 0.209, 0.6044, 0.0541], ["O", "2i", 0.3221, 0.9099, 0.4571], ["O", "2i", 0.4503, 0.8218, 0.0348], ["O", "2i", 0.4378, 0.2985, 0.3602], ["O", "2i", 0.5037, 0.4036, 0.8261], ["N", "2i", 0.0557, 0.7187, 0.4167], ["N", "2i", 0.1355, 0.9113, 0.8552], ["N", "2i", 0.1387, 0.1644, 0.2471], ["N", "2i", 0.187, 0.2138, 0.7421], ["N", "2i", 0.3846, 0.6724, 0.087]], "relaxed_in": "r²SCAN+rVV10", "starting_structure": "a measured one from the Crystallography Open Database"}, "values": {"refractive_index_at_long_wavelengths": 1.76, "electronic_permittivity": 3.1, "refractive_index_at_589_nm": 1.8, "refractive_index_at_589_nm_by_polarisation": {"at 54° from a": 1.45, "at 24° from b": 1.94, "at 31° from c": 1.98}, "birefringence_at_long_wavelengths": 0.479, "birefringence_at_589_nm": 0.529, "abbe_number": 25, "onset_of_direct_absorption_at_1_per_μm_eV": 4.23, "onset_above_band_gap_eV": 0.0, "onset_of_direct_absorption_at_10_per_μm_eV": 4.46, "direct_absorption_at_589_nm_per_μm": 0, "efficiency_of_an_ideal_solar_cell_0.5_μm_thick_by_direct_absorption_percent": 0.0}, "ground_state": {"method": "r²SCAN+rVV10", "program": "dft", "energy_above_hull_meV_per_atom": 254, "magnetic_order": "none"}, "notes_on_the_results": {"notes": ["Every transition is moved up by 0.86 eV, which makes the least direct gap 4.23 eV, as in HSE06. That is also its band gap.", "The transition across r²SCAN+rVV10's least direct gap, at the zone-boundary point k = (0.5, 0.5, 0.5), is allowed: its Kane energy 2|p|²/m is 1.03 eV, as a mean over polarisations.", "Some polarisation reaches 1 per μm at 4.23 eV, and at 4.66 eV all of them do, a spread of 0.43 eV. The first polarisation lies at 27° from c and the last at 42° from a, 87° apart.", "Up to 11 eV, the mean ε₂, smoothed by 0.1 eV, has 5 peaks, of which the lowest in energy and the most prominent are 2.1 at 4.8 eV, 3.7 at 6.0 eV, 3.7 at 6.5 eV and 2.1 at 7.5 eV.", "The remaining notes are on the crystal's structure and ground state.", "Its volume ends 8% smaller than in the measured structure from which it began. The calculation leaves out thermal and zero-point expansion."]}, "run_times": {"this_property": ["HSE06 single point with band energies (46 atoms, 16 k-points, bands at 4 k-points): 27 s on 16 vCPUs (AMD EPYC).", "r²SCAN+rVV10 single point with independent-particle optics (46 atoms, 40 k-points, 191 bands, k·p interpolation between the k-points): 30 s on 16 vCPUs (AMD EPYC).", "r²SCAN+rVV10 single point with independent-particle optics (46 atoms, 40 k-points, 1 k-point for the optics, 63 empty bands): 25 s on 16 vCPUs (AMD EPYC).", "Together these used 22 vCPU-minutes."]}}